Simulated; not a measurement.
{"formula": "Sc2O2Se", "space_group": "P-3m1", "property": "elastic stiffness", "method": {"name": "r²SCAN, from the stresses under strains of about 1% with the atoms relaxed, at 0 K", "program": "dft", "known_error": "In our tests of r²SCAN on semiconductors and insulators without moments, the bulk modulus was typically 6% from the measured one (167 crystals), and the shear modulus 4%, mostly too high (57)."}, "notes": ["The constants are the independent ones, in Voigt's notation, with x along a and y in the plane of a and b.", "The first three moduli are a polycrystal's, as Hill's means of Reuss's and Voigt's bounds, and they give the sound speeds and the Debye temperature. The hydrostatic bulk modulus is a single crystal's, in the limit of zero pressure. The minimum conductivity is Cahill's estimate of what vibrations alone would carry in the same solid fully disordered, at high temperature, and isn't the crystal's.", "An elastically stable crystal can still have unstable vibrations.", "The remaining notes are on the crystal's structure and ground state.", "The gap in r²SCAN is typically 20 to 30% too narrow, by our tests."], "caution": "The crystal's structure or ground state is in some doubt; see the notes after the results.", "values": {"bulk_modulus_GPa": 137, "shear_modulus_GPa": 76.7, "young_modulus_GPa": 194, "poisson_ratio": 0.26, "elastically_stable": true, "elastic_constants_GPa": {"C11": 226, "C12": 91.6, "C13": 89.0, "C33": 245, "C44": 91.3, "C14": 13.9}, "density_g_per_cm3": 4.66, "hydrostatic_bulk_modulus_GPa": 137, "bulk_modulus_bounds_GPa": [137, 137], "shear_modulus_bounds_GPa": [75.0, 78.4], "universal_anisotropy_index": 0.23, "bulk_over_shear_modulus": 1.79, "young_moduli_along_x_y_z_GPa": [172, 172, 195], "linear_compressibilities_along_x_y_z_per_TPa": [2.52, 2.52, 2.25], "longitudinal_sound_speed_km_per_s": 7.17, "transverse_sound_speed_km_per_s": 4.06, "mean_sound_speed_km_per_s": 4.51, "debye_temperature_K": 553, "minimum_lattice_thermal_conductivity_W_per_m_K": 1.4}, "structure": {"cell": {"a": 3.58, "c": 6.451}, "sites": [["Sc", "2d", "1/3", "2/3", 0.296], ["O", "2d", "1/3", "2/3", 0.6256], ["Se", "1a", 0, 0, 0]], "relaxed_in": "r²SCAN", "starting_structure": "a calculated one from the Alexandria database"}, "ground_state": {"method": "r²SCAN", "program": "dft", "energy_above_hull_meV_per_atom": 11, "magnetic_order": "none"}, "notes_on_the_results": {"notes": ["The remaining notes are on the crystal's structure and ground state.", "Another structure of this formula, one built by analogy with a form of Sc₂O₂S, in space group P6_3/mmc, lies 11 meV per atom below the crystal."]}, "run_times": {"this_property": ["r²SCAN relaxation in a fixed cell for the elastic constants, 4 runs (5 atoms, 320 k-points, 4 steps): 24 to 25 s each on 4 vCPUs (Intel Xeon), summing to 99 s."]}}